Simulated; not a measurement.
{"formula": "PbCrO4", "space_group": "P2_1/c", "property": "the band gap as a Kohn–Sham gap plus an explicit derivative discontinuity", "method": {"name": "the GLLB-SC potential, starting from the crystal as relaxed in r²SCAN", "program": "GPAW 26.7.0", "run_in": "GLLB-SC", "in_general": "Kuisma and colleagues' potential (2010) models exact exchange, and jumps when an electron is added. It runs self-consistently on the ground state's structure, in any antiferromagnetic order, without spin–orbit coupling. Against measured gaps (Tran and Blaha's list, 2017), at measured cells, ours err by 0.35 eV without bias for 29 common s–p semiconductors. They average 0.8 eV too high for 19 wide-gap insulators, and 0.9 too low for four copper(I) compounds. GPAW gives the levels and the discontinuity, and our own scripts find the band edges. Any check in JDFTx uses pseudopotentials from an atomic solver of our own, since it can't read GPAW's files."}, "values": {"band_gap_in_GLLB-SC_in_eV": 2.4, "excess_of_the_least_direct_gap_over_the_band_gap_in_GLLB-SC_in_eV": 0.06}, "structure": {"cell": {"a": 6.805, "b": 7.437, "c": 8.741, "beta": 127.18}, "sites": [["Pb", "4e", 0.1803, 0.1406, 0.2825], ["Cr", "4e", 0.3206, 0.6649, 0.2013], ["O", "4e", 0.1437, 0.6556, 0.6267], ["O", "4e", 0.1936, 0.509, 0.2486], ["O", "4e", 0.3472, 0.5995, 0.0333], ["O", "4e", 0.3983, 0.2113, 0.1125]], "relaxed_in": "r²SCAN", "starting_structure": "a measured one from the Crystallography Open Database"}, "notes_on_the_results": {"notes": ["Band gap in GLLB-SC, by GPAW, on the structure that r²SCAN gave: 2.40 eV, indirect, from a point near k = (0.46, 0, −0.27) to the zone-boundary point k = (0.5, 0, 0). At their nearest, the two edges' k-points lie 0.28 Å⁻¹ apart. The least direct gap is 2.46 eV, at a point near k = (0.48, 0.01, −0.15). Here k is in the reciprocal axes of the conventional cell.", "The Kohn–Sham levels lie 1.94 eV apart, and the derivative discontinuity raises the empty ones by 0.47 eV.", "Band gap in r²SCAN itself, by our DFT code in the ground state: 2.06 eV, indirect, from a point near k = (0.45, 0, −0.29) to the zone-boundary point k = (0.5, 0, 0)."]}, "run_times": {"this_calculation": ["GPAW, GLLB-SC ground state and band-edge search (24 atoms, 36 k-points): 30 min on 16 vCPUs (AMD EPYC)."]}}